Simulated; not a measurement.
{"material": "amorphous Sb₁₃P₁₁Te₇₆", "family": "selector and phase-change alloys", "design": {"base": "Te", "second": "Sb", "second_percent": 13, "third": "P", "third_percent": 11, "fourth": null, "fourth_percent": 0}, "nominal_atomic_percent": {"P": 11.0, "Sb": 13.0, "Te": 76.0}, "method": "One cell of this glass, which learned potentials quenched from the melt and DFT then relaxed. One cell's values scatter about the glass's. The melts were cooled under a load, which was chosen to bring six trial glasses near their measured densities. So fast a quench leaves more disorder than a real glass has, and the composition may really crystallise or unmix. VASP then calculated the cells in r²SCAN+rVV10 at one k-point, without spin. A cell counts as relaxed if no force is over 0.15 eV/Å. A learned potential proposes how the ions follow a strain or a field, and directions in which it slides are pinned. That can leave one cell's modulus a fifth too high. The moduli are Voigt's averages, an upper bound. Neighbours are counted within 0.4 Å of the sum of their covalent radii but not across four-membered rings, and their means are over the atoms. The mean bond length averages each kind of bond's median. The formation energy is from the elements' crystals and molecules, whose runs had their own cutoff and k-meshes, with no correction. The electrons' responses are plain r²SCAN's. The spectrum is of independent electrons on a finer mesh, with the empty bands raised by HSE06's shift. Tauc's line is fitted where α is 100,000 to 400,000 per cm. The index is at 1550 nm, from that spectrum alone. The index leaves out the defects' absorption, below the Tauc gap or under 0.25 eV in r²SCAN. A nearly gapless cell's index can be a fifth from the others'.", "check_against_measurements": {"summary": "Against measurements on chalcogenide films and glasses, this method's mean error, and its root-mean-square error in a change, were: density 3% low and 4% (32 cases, and 1 with no value); Young's modulus 14% low and 20% (32 cases); index 7% high and 11% (18 cases); dielectric constant κ 4% high and 24% (8 cases, and 2 with no value); Tauc gap 22% low and 29% (27 cases). Over amorphous materials of all sorts, they were 1% high and 2% for 50 bond lengths, and 1% high and 13% for 53 coordination numbers. Between like materials the Tauc gap did no better than predicting no change. There were too few cases to judge dielectric constant κ. No formation energy or thermal conductivity was compared.", "properties": {"density": {"bar": "met", "least_change_taken_as_resolved": "10%"}, "Young's modulus": {"bar": "missed, with an error in a change of 20%, against a bar of 13% and 44% for predicting no change", "least_change_taken_as_resolved": "22%"}, "refractive index": {"bar": "missed, with an error in a change of 11%, against a bar of 3.5% and 22% for predicting no change", "least_change_taken_as_resolved": "13%"}, "mean bond length": {"bar": "missed, with an error in a change of 2.7% among films, against a bar of 2% and 22% for predicting no change", "least_change_taken_as_resolved": "4%"}, "mean coordination number": {"bar": "missed, with an error in a change of 13% (15% among films), against a bar of 10% and 69% for predicting no change", "least_change_taken_as_resolved": "17%"}}, "failed": {"Tauc gap, between like materials": "an error in a change of 29%, against a bar of 9% and 24% for predicting no change"}}, "atoms_in_the_cell": {"P": 11, "Sb": 13, "Te": 76}, "density_g_per_cm3": 5.625, "youngs_modulus_gpa": 21.321, "mean_coordination": 2.68, "mean_bond_length_angstrom": 2.817, "formation_energy_ev_per_atom": 0.088, "refractive_index": 4.91, "bulk_modulus_gpa": 18.914, "shear_modulus_gpa": 8.125, "hse06_gap_between_levels_at_gamma_ev": 0.301, "failures": ["It gave no response to a field. Its gap in r²SCAN is under 0.25 eV, which is too narrow for a finite field."], "structure_from_the_learned_potential": {"cubic_cell_side_angstrom": 14.864, "positions_angstrom": {"P": [[12.233, 11.452, 9.4], [0.555, 7.447, 8.785], [0.901, 7.954, 10.945], [14.224, 10.49, 9.486], [13.783, 8.784, 8.17], [14.23, 9.478, 11.454], [12.562, 8.029, 11.413], [12.114, 7.789, 9.217], [10.932, 9.646, 9.5], [1.985, 9.058, 9.363], [10.666, 9.285, 11.663]], "Sb": [[1.683, 0.636, 8.213], [4.4, 1.122, 10.601], [14.474, 10.599, 14.752], [8.529, 4.678, 14.599], [8.705, 3.423, 9.959], [7.954, 7.088, 11.734], [14.561, 1.586, 3.509], [13.316, 2.772, 14.404], [10.669, 2.322, 2.673], [9.416, 10.946, 4.885], [5.359, 8.637, 4.652], [2.842, 2.732, 1.272], [9.109, 1.976, 6.042]], "Te": [[12.799, 2.022, 8.981], [6.699, 4.856, 2.156], [8.159, 8.347, 4.064], [2.132, 9.359, 13.943], [1.487, 12.66, 11.084], [6.044, 8.702, 0.142], [4.846, 8.05, 12.067], [9.521, 13.256, 1.244], [3.847, 10.795, 12.101], [12.438, 2.854, 4.927], [8.752, 9.91, 8.214], [14.705, 0.092, 10.373], [11.97, 9.834, 3.699], [11.16, 0.979, 13.342], [6.744, 12.295, 5.957], [0.389, 14.125, 6.135], [13.021, 0.525, 1.358], [10.518, 4.207, 7.858], [8.78, 7.595, 14.633], [5.429, 12.13, 9.804], [2.857, 12.168, 5.102], [9.451, 14.422, 7.908], [10.1, 5.023, 11.925], [7.688, 0.158, 4.217], [10.322, 0.793, 10.487], [12.372, 11.58, 6.875], [2.436, 9.503, 5.894], [6.6, 2.673, 7.284], [5.278, 11.82, 3.562], [2.823, 6.871, 2.67], [5.401, 14.038, 0.405], [9.182, 6.729, 7.495], [5.681, 6.026, 5.746], [7.075, 5.942, 9.154], [11.359, 10.56, 0.533], [11.942, 7.8, 0.241], [0.198, 3.116, 7.443], [14.374, 5.779, 13.252], [4.178, 3.668, 9.578], [2.832, 12.612, 8.611], [11.354, 7.161, 4.835], [13.994, 6.344, 5.147], [11.528, 4.473, 1.008], [8.209, 10.868, 2.343], [6.585, 1.767, 12.314], [0.163, 3.867, 1.819], [8.965, 4.257, 4.034], [2.164, 2.073, 13.456], [5.498, 2.078, 4.348], [3.141, 0.753, 5.118], [5.937, 1.928, 1.231], [4.064, 7.612, 9.325], [10.44, 13.779, 3.814], [7.769, 10.525, 11.091], [0.82, 11.479, 2.296], [12.137, 14.363, 6.828], [2.111, 4.64, 4.254], [5.729, 9.918, 7.182], [13.327, 4.256, 10.919], [4.362, 5.765, 0.592], [11.397, 11.501, 12.651], [1.248, 4.03, 10.043], [6.218, 4.994, 12.725], [7.512, 10.911, 13.874], [2.093, 4.9, 12.81], [3.63, 9.972, 1.395], [2.385, 13.839, 14.248], [3.113, 5.778, 6.637], [6.823, 13.869, 12.9], [2.365, 14.84, 2.096], [8.88, 1.585, 0.031], [0.285, 8.671, 4.031], [6.089, 0.118, 8.517], [14.598, 7.577, 1.143], [14.497, 13.268, 13.641], [13.327, 12.517, 3.426]]}}, "structure_relaxed_by_dft": {"cubic_cell_side_angstrom": 15.082, "positions_angstrom": {"P": [[12.429, 11.579, 9.457], [0.516, 7.548, 8.87], [0.849, 7.993, 11.036], [14.413, 10.64, 9.644], [13.992, 8.96, 8.295], [14.428, 9.552, 11.575], [12.741, 8.138, 11.537], [12.321, 7.938, 9.316], [11.105, 9.776, 9.575], [1.973, 9.102, 9.499], [10.902, 9.48, 11.783]], "Sb": [[1.67, 0.381, 8.164], [4.482, 1.06, 10.761], [14.644, 10.903, 14.918], [8.648, 4.736, 15.006], [8.903, 3.323, 10.261], [8.216, 7.054, 11.983], [14.744, 1.765, 3.686], [13.454, 2.932, 14.896], [10.746, 2.482, 2.842], [9.696, 11.076, 4.846], [5.786, 8.481, 4.65], [2.824, 2.781, 1.217], [9.2, 1.885, 6.275]], "Te": [[13.233, 2.24, 9.187], [6.784, 4.944, 2.285], [8.56, 8.247, 4.089], [2.055, 9.586, 14.09], [1.576, 12.907, 11.213], [6.062, 8.882, 0.09], [4.864, 8.226, 12.162], [9.514, 13.32, 1.22], [3.851, 10.902, 12.14], [12.569, 2.995, 5.038], [8.928, 9.855, 8.355], [14.762, 14.896, 10.26], [12.268, 9.752, 3.714], [11.223, 1.049, 13.743], [6.896, 12.312, 5.889], [0.361, 14.332, 5.956], [13.177, 0.634, 1.586], [10.56, 4.161, 8.044], [8.882, 7.746, 14.833], [5.561, 12.186, 9.952], [2.958, 12.424, 5.073], [9.589, 14.654, 8.151], [10.211, 4.996, 12.221], [7.796, 0.059, 4.328], [10.609, 0.942, 10.959], [12.638, 11.86, 6.973], [2.491, 9.749, 5.923], [6.651, 2.545, 7.437], [5.331, 12.049, 3.579], [2.896, 7.186, 2.691], [5.451, 14.306, 0.35], [9.292, 6.808, 7.887], [5.914, 6.02, 6.058], [7.159, 5.88, 9.399], [11.328, 11.01, 0.08], [11.947, 8.049, 15.069], [0.375, 3.057, 7.58], [14.579, 5.844, 13.67], [4.205, 3.6, 9.653], [2.843, 12.695, 8.722], [11.727, 7.028, 4.922], [14.389, 6.62, 5.508], [11.577, 4.666, 1.202], [8.584, 10.731, 2.328], [6.544, 1.917, 12.484], [0.201, 4.02, 1.898], [8.96, 4.274, 4.272], [2.125, 2.094, 13.637], [5.636, 1.951, 4.466], [3.151, 0.655, 5.203], [5.988, 1.923, 1.37], [4.107, 7.707, 9.428], [10.589, 13.858, 3.761], [7.793, 10.824, 11.394], [0.814, 11.657, 2.283], [12.166, 14.606, 6.902], [2.504, 4.844, 4.158], [5.809, 9.967, 7.108], [13.524, 4.482, 10.803], [4.602, 6.135, 0.56], [11.667, 11.803, 12.505], [1.42, 4.1, 10.202], [6.248, 5.26, 13.124], [7.372, 11.333, 14.077], [2.081, 4.951, 13.064], [3.629, 10.178, 1.216], [2.346, 14.151, 14.517], [3.25, 5.831, 6.69], [6.949, 14.287, 13.108], [2.339, 0.106, 2.135], [8.852, 1.645, 0.214], [0.243, 8.945, 4.22], [6.2, 15.072, 8.711], [14.623, 7.649, 0.855], [14.706, 13.557, 13.827], [13.327, 12.508, 3.289]]}}, "run_times": ["melt and quench on a learned NEP in LAMMPS, and an anneal on PET-MAD-S 1.6, 6 runs (100 atoms): 860 to 1,432 s each on 4 vCPUs (AMD EPYC).", "r²SCAN+rVV10 relaxation in VASP, 6 runs (100 atoms): 1,136 to 4,174 s each on 16 vCPUs (AMD EPYC).", "a step, with no result, 4 runs: 126 to 144 s each on 16 vCPUs (AMD EPYC, Intel Xeon).", "r²SCAN+rVV10 elastic constants in VASP, 6 runs (100 atoms): 1,254 to 1,994 s each on 16 vCPUs (AMD EPYC, Intel Xeon).", "HSE06 levels in VASP, 4 runs (100 atoms): 228 to 272 s each on 16 vCPUs (AMD EPYC, Intel Xeon).", "r²SCAN optical spectrum in VASP, 4 runs (100 atoms): 625 to 1,184 s each on 16 vCPUs (AMD EPYC, Intel Xeon)."]}